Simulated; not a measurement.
{"formula": "Sn3TeSe8", "space_group": "R-3m", "property": "point defect", "of": {"defect": "Sn on Se's site", "site": ["Se", "18h", 0.1618, 0.8382, 0.0815]}, "method": {"name": "HSE06 supercell at one k-point, with the atoms held where r²SCAN+rVV10 left them after a search in PBEsol, and corrected for its size", "program": "VASP 6.6.1, with our DFT code for the band gap and the permittivities, and pydefect 0.10.1 for the correction", "known_error": "This sort of defect wasn't checked systematically, but donors' levels deeper than 0.1 eV were 0.3 eV from measured ones on average, and anion vacancies' 0.5 eV; those tests had no host whose gap r²SCAN closes."}, "caution": "Some of these results are doubtful; see the notes after them.", "structure": {"cell": {"a": 7.705, "c": 18.905}, "sites": [["Sn", "9d", 0.5, 0, 0.5], ["Te", "3b", 0, 0, 0.5], ["Se", "6c", 0, 0, 0.2492], ["Se", "18h", 0.1618, 0.8382, 0.0815]], "relaxed_in": "r²SCAN+rVV10", "starting_structure": "a calculated one from the Alexandria database"}, "values": {"host_band_gap_eV": 0.3}, "ground_state": {"method": "r²SCAN+rVV10", "program": "our DFT code", "energy_above_hull_meV_per_atom": 14, "magnetic_order": "none"}, "notes_on_the_results": {"notes": ["Charges from +4 to −2 were calculated, in a supercell of 48 atoms whose images lie 10.9 Å apart. There, at one mean-value k-point, away from Γ, VASP relaxed 24 defect structures with PBEsol, and then, with r²SCAN+rVV10, the best at each charge that the defect held. A relaxation stops, often at its first step in the second functional, once it is predicted to gain under 4 meV more in the first or 8 meV in the second, and that gain is counted. One that runs out of steps may have up to 50 meV left. The size correction (after Kumagai and Oba) uses a static permittivity of 7 to 35 by axis, from our DFT code's perturbation theory with r²SCAN. That functional gives this crystal next to no gap, so the permittivity is a rough one, from a coarse k-mesh that avoids the points of high symmetry. Of three sites it is on the one that is lowest at a charge of −2, by 0.44 and 0.54 eV in PBEsol. Its other charges were started only there, and on another site its levels may differ.", "VASP then ran HSE06 on four of the defect's structures and on the perfect cell, with the atoms held. Those are the states that were stable in r²SCAN or might become so, and the hybrid hasn't tested any other charge. The valence-band top is the perfect cell's highest level, moved by r²SCAN's step from its k-point to the true top, and the gap of 0.3 eV is HSE06's by our DFT code. Spin–orbit coupling is left out, and may narrow that gap by up to a few tenths of an eV.", "As the Fermi level rises through the gap, the defect's charge seems to go from +3 to +2, then +1, then 0. (+3/+2) isn't settled: at a charge of +2, a further electron may well be held like the one before it, but this method can't show by how much. (+2/+1) isn't settled: at a charge of +2, a further electron may well be held like the one before it, but this method can't show by how much. (+1/0) isn't settled: at a charge of +1, a further electron may well be held like the one before it, but this method can't show by how much. It isn't known whether the defect can turn negative.", "Counting from the valence-band top, the study from r²SCAN+rVV10's energies, in the same gap, has (+3/+1) at 0.22 eV; (+1/0) not settled. Not all of that study's levels are settled.", "At a charge of +3, with one unpaired electron and 31% of the atoms' spin on one Te, it has 5 Se at 2.65 to 2.72 Å, where Se had 2 Sn at 2.72 Å and 1 Te at 2.80 Å (of which 2 Sn are now 4.27 Å away and 1 Te is now 4.93 Å away), and lies 2.6 Å off the site.", "These further numbers aren't settled. By HSE06's own states, at +3, +2, +1 and 0, the metastable (+2/+1) lies 0.11 eV above the valence-band top, (+3/+1) lies 0.02 eV below the conduction-band bottom, (+3/+2) lies 0.16 eV inside the conduction band and (+1/0) lies 0.40 eV inside the conduction band. The energy of so spread an electron depends on the cell. At its one k-point, the perfect crystal's lowest empty level lies 0.66 eV above the conduction-band bottom, and the electron gains up to 0.10 eV by exchange with itself.", "At a charge of +3 it has moved so far that it is really an interstitial beside a vacancy. Only the nearest neighbours are listed, so longer bonds may be left out.", "In r²SCAN+rVV10 the crystal's bands meet or nearly do, so its step to the valence-band top is rough.", "The remaining notes are on the crystal's structure and ground state.", "The crystal's relaxation began in space group C2/m with 12 atoms in the primitive cell, and ended within 0.03 Å of the higher symmetry of space group R-3m.", "The ground state's bands, in r²SCAN+rVV10, touch or overlap only slightly, and that functional can close a real gap."]}, "run_times": {"this_property": ["Our DFT code, r²SCAN single point, 2 runs (12 atoms): 13 s (3×3×3 k-mesh) and 33 s (5×5×5 k-mesh) on 4 vCPUs (Intel Xeon).", "Our DFT code, r²SCAN single point (12 atoms, 300 k-points): 24 s on 16 vCPUs (Intel Xeon).", "Our DFT code, r²SCAN single point with band energies, 3 runs (12 atoms, 5×5×5 k-mesh): from 11 s (bands at 30 k-points) to 26 s (bands at 240 k-points) on 16 vCPUs (Intel Xeon), summing to 50 s.", "Our DFT code, r²SCAN single point with band energies (12 atoms, 4×4×4 k-mesh, bands at 4 k-points): 20 s on 4 vCPUs (Intel Xeon).", "Our DFT code, HSE06 single point with band energies (12 atoms, 48 k-points, bands at 2 k-points): 3.5 min on 16 vCPUs (Intel Xeon).", "Our DFT code, r²SCAN DFPT permittivity and Born charges with their ground state (12 atoms, 3×3×3 k-mesh): 4.4 min on 16 vCPUs (Intel Xeon).", "Our DFT code, r²SCAN DFPT Γ-point phonons with their ground state (12 atoms, 3×3×3 k-mesh): 14 min on 16 vCPUs (Intel Xeon).", "pydefect, finite-size charge corrections, 29 runs: 2 to 4 s each on 4 vCPUs, summing to 75 s.", "Its runs, timed or not, include those on the perfect crystal, and the semilocal search for the defect's structures."]}}